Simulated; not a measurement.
{"formula": "Cs2LiNiI6", "space_group": "P-3m1", "property": "Bader charges", "method": {"name": "r²SCAN+U+rVV10 (U = 2.4 eV on Ni), with Bader's analysis of the density", "program": "our DFT code", "known_error": "In our tests on over 100 crystals, our DFT code's and VASP's mean charges of an element differed by 0.01 e in the median, and by about 0.3 e at most, in perchlorates, where our DFT code's match a calculation with all the electrons."}, "notes": ["A Bader charge is not an oxidation state: in a salt it's usually smaller, and in an alloy it also counts how the atoms share the space.", "Our own script averages the atoms' charges, and gives any maximum of the density on a bond between two like atoms of a non-metal or metalloid to those atoms.", "Electrons between the atoms, as in an electride, count as an atom's unless the density has a maximum there.", "The values leave out spin–orbit coupling.", "The remaining notes are on the crystal's structure and ground state.", "r²SCAN+U+rVV10 can choose the wrong magnetic order, or give one to a crystal that really has none."], "caution": "The crystal's structure or ground state is in some doubt; see the notes after the results.", "values": {"mean_charges_e": {"Cs": 0.83, "Li": 0.9, "Ni": 0.76, "I": -0.55}, "mean_basin_volumes_Å3": {"Cs": 39.0, "Li": 3.9, "Ni": 12.4, "I": 46.1}}, "structure": {"cell": {"a": 7.876, "c": 6.909}, "sites": [["Cs", "2d", "1/3", "2/3", 0.2495], ["Li", "1a", 0, 0, 0], ["Ni", "1b", 0, 0, 0.5], ["I", "6i", 0.1643, 0.8357, 0.7318]], "relaxed_in": "r²SCAN+U+rVV10 (U = 2.4 eV on Ni)", "starting_structure": "a calculated one from the Alexandria database"}, "ground_state": {"method": "r²SCAN+U+rVV10", "program": "our DFT code", "energy_above_hull_meV_per_atom": 50, "magnetic_order": "antiferromagnetic", "kind_of_order_is_decided_in_this_method": false}, "notes_on_the_results": {"notes": ["The remaining notes are on the crystal's structure and ground state.", "The magnetic order is undecided, since the lowest states are too close to rank with confidence.", "The crystal comes out as a metal with its U, which suits insulators: a U favours moments, and an order of charges or orbitals that would open a gap can be missed.", "Spin–orbit coupling takes the ground state's density of states at the Fermi level from 0.36 to 0.62 per eV per atom. So large a change may come from a sharp peak, and is then unreliable."]}, "run_times": {"this_property": ["Our DFT code, r²SCAN+U+rVV10 single point with Bader charges (20 atoms, 192 k-points, spin-polarised): 66 s on 16 vCPUs (AMD EPYC)."]}}